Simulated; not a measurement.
{"material": "amorphous Y₀.₈Si₀.₂O₁.₆ on 4H-SiC", "family": "amorphous insulators on GaN and silicon carbide", "design": {"channel": "4H-SiC", "host": "Y", "guest": "Si", "share": 0.2, "nitrogen": 0}, "what": "one periodic stack of amorphous Y₀.₈Si₀.₂O₁.₆ and 4H-SiC(0001), with two interfaces", "formula": "Y28C120H24O68Si127", "method": "Quenched from the melt with the learned potential PET-MAD, and partly relaxed in r²SCAN with the channel's inner planes held. The barriers use this stack's line-up, HSE06 edges for the channel, and dielectric-dependent PBE0 edges for the vibrating glass. The channel is two mirrored halves, whose backs are capped with hydrogen and face each other across a gap.", "check_against_measurements": {"summary": "Barriers for holes were compared with 18 photoemission values from three groups, mostly of simple oxides on GaN. A change of insulator within one group's values was 0.63 eV off, against 1.03 eV for predicting no change, but among the metal oxides alone it was hardly better than predicting no change. Barriers for electrons failed the same check (1.6 eV off, no better than no change), and oxynitrides, the interface's own dipole and the other properties are unchecked.", "properties": {"barrier for holes": {"bar": "missed, with an error in a change of 0.63 eV, where 0.5 was allowed and predicting no change gives 1.03", "least_change_taken_as_resolved": "0.65 eV"}}, "failed": {"barrier for electrons": "an error in a change of 1.63 eV, against a bar of 0.50 and 1.60 for predicting no change"}}, "known_limit": "Against 12 measured cases on GaN and SiC, ten of this method's conduction edges were within about 0.8 eV, as often high as low. MgO's was about 3 eV too low, and that of an oxide of Al and Ti 1.5 eV too high. So a change in the barrier for electrons between insulators was no better than predicting none.", "caveats": ["By our own rule, a cell is partly crystallised if its cations' strongest Bragg peak is over half a perfect crystal's. Glassy ones have 0.15 to 0.4 of it, and some lie between.", "The hybrid's gaps of these glasses can miss those of real films by about 2 eV either way. Silica's is 9.9 eV against a measured 8.9 (Afanas'ev and Stesmans, 2000), and MgO's barriers on GaN are 2.3 eV for holes and 0.1 for electrons, against a measured 1.2 and 2.8 (Supardan and colleagues, 2019)."], "quench_ps": 13.8, "partly_crystallised": false, "strongest_bragg_peak_of_the_cations": 0.255, "barriers_ev": {"electrons": 0.829, "holes": 2.303}, "r2scan_gap_at_one_k_point_ev": 2.539, "largest_force_left_ev_angstrom": 0.115, "structure_from_learned_potential": {"lattice_angstrom": [[9.228, 5.328, 0.0], [-9.228, 5.328, 0.0], [0.0, 0.0, 45.011]], "sites_fractional": [["Si", 0.0027, 0.5025, 0.6096], ["Si", 0.1645, 0.8332, 0.608], ["Si", 0.9975, 0.9994, 0.6096], ["Si", 0.1653, 0.333, 0.6091], ["Si", 0.3332, 0.6677, 0.6094], ["Si", 0.3297, 0.1658, 0.6088], ["Si", 0.4973, 0.5006, 0.605], ["Si", 0.6652, 0.8317, 0.6081], ["Si", 0.5022, 0.0015, 0.6094], ["Si", 0.6616, 0.3345, 0.61], ["Si", 0.8316, 0.6675, 0.607], ["Si", 0.8318, 0.1664, 0.6105], ["C", 0.1668, 0.6676, 0.5948], ["C", 0.3339, 0.0005, 0.5953], ["C", 0.164, 0.1657, 0.595], ["C", 0.3305, 0.5, 0.5942], ["C", 0.5008, 0.8341, 0.5953], ["C", 0.4966, 0.3325, 0.5944], ["C", 0.6661, 0.6678, 0.5933], ["C", 0.8305, 0.9997, 0.5957], ["C", 0.6671, 0.1694, 0.5958], ["C", 0.8326, 0.5002, 0.5958], ["C", 0.9978, 0.8334, 0.5945], ["C", 0.9981, 0.3329, 0.5957], ["Si", 0.1666, 0.6666, 0.553], ["Si", 0.3336, 0.0001, 0.5531], ["Si", 0.1661, 0.1665, 0.5531], ["Si", 0.3321, 0.4997, 0.5526], ["Si", 0.5002, 0.8336, 0.553], ["Si", 0.4992, 0.3325, 0.5526], ["Si", 0.6669, 0.6674, 0.5518], ["Si", 0.8327, 0.0003, 0.5532], ["Si", 0.667, 0.1673, 0.5535], ["Si", 0.8334, 0.4998, 0.5532], ["Si", 0.9997, 0.8335, 0.5527], ["Si", 0.9993, 0.333, 0.5534], ["C", 0.1667, 0.5, 0.539], ["C", 0.3333, 0.8333, 0.539], ["C", 0.1667, 1.0, 0.539], ["C", 0.3333, 0.3333, 0.539], ["C", 0.5, 0.6667, 0.539], ["C", 0.5, 0.1667, 0.539], ["C", 0.6667, 0.5, 0.539], ["C", 0.8333, 0.8333, 0.539], ["C", 0.6667, 1.0, 0.539], ["C", 0.8333, 0.3333, 0.539], ["C", 0.0, 0.6667, 0.539], ["C", 0.0, 0.1667, 0.539], ["Si", 0.1667, 0.5, 0.497], ["Si", 0.3333, 0.8333, 0.497], ["Si", 0.1667, 1.0, 0.497], ["Si", 0.3333, 0.3333, 0.497], ["Si", 0.5, 0.6667, 0.497], ["Si", 0.5, 0.1667, 0.497], ["Si", 0.6667, 0.5, 0.497], ["Si", 0.8333, 0.8333, 0.497], ["Si", 0.6667, 1.0, 0.497], ["Si", 0.8333, 0.3333, 0.497], ["Si", 0.0, 0.6667, 0.497], ["Si", 0.0, 0.1667, 0.497], ["C", 0.1667, 0.6667, 0.4829], ["C", 0.3333, 0.0, 0.4829], ["C", 0.1667, 0.1667, 0.4829], ["C", 0.3333, 0.5, 0.4829], ["C", 0.5, 0.8333, 0.4829], ["C", 0.5, 0.3333, 0.4829], ["C", 0.6667, 0.6667, 0.4829], ["C", 0.8333, 0.0, 0.4829], ["C", 0.6667, 0.1667, 0.4829], ["C", 0.8333, 0.5, 0.4829], ["C", 0.0, 0.8333, 0.4829], ["C", 0.0, 0.3333, 0.4829], ["Si", 0.1667, 0.6667, 0.441], ["Si", 0.3333, 0.0, 0.441], ["Si", 0.1667, 0.1667, 0.441], ["Si", 0.3333, 0.5, 0.441], ["Si", 0.5, 0.8333, 0.441], ["Si", 0.5, 0.3333, 0.441], ["Si", 0.6667, 0.6667, 0.441], ["Si", 0.8333, 0.0, 0.441], ["Si", 0.6667, 0.1667, 0.441], ["Si", 0.8333, 0.5, 0.441], ["Si", 0.0, 0.8333, 0.441], ["Si", 0.0, 0.3333, 0.441], ["C", 1.0, 0.5, 0.4272], ["C", 0.1667, 0.8333, 0.4272], ["C", 0.0, 0.0, 0.4272], ["C", 0.1667, 0.3333, 0.4272], ["C", 0.3333, 0.6667, 0.4272], ["C", 0.3333, 0.1667, 0.4272], ["C", 0.5, 0.5, 0.4272], ["C", 0.6667, 0.8333, 0.4272], ["C", 0.5, 1.0, 0.4272], ["C", 0.6667, 0.3333, 0.4272], ["C", 0.8333, 0.6667, 0.4272], ["C", 0.8333, 0.1667, 0.4272], ["Si", 1.0, 0.5, 0.3851], ["Si", 0.1667, 0.8333, 0.3851], ["Si", 0.0, 0.0, 0.3851], ["Si", 0.1667, 0.3333, 0.3851], ["Si", 0.3333, 0.6667, 0.3851], ["Si", 0.3333, 0.1667, 0.3851], ["Si", 0.5, 0.5, 0.3851], ["Si", 0.6667, 0.8333, 0.3851], ["Si", 0.5, 1.0, 0.3851], ["Si", 0.6667, 0.3333, 0.3851], ["Si", 0.8333, 0.6667, 0.3851], ["Si", 0.8333, 0.1667, 0.3851], ["C", 0.1667, 0.6667, 0.3711], ["C", 0.3333, 0.0, 0.3711], ["C", 0.1667, 0.1667, 0.3711], ["C", 0.3333, 0.5, 0.3711], ["C", 0.5, 0.8333, 0.3711], ["C", 0.5, 0.3333, 0.3711], ["C", 0.6667, 0.6667, 0.3711], ["C", 0.8333, 0.0, 0.3711], ["C", 0.6667, 0.1667, 0.3711], ["C", 0.8333, 0.5, 0.3711], ["C", 0.0, 0.8333, 0.3711], ["C", 0.0, 0.3333, 0.3711], ["H", 0.1667, 0.6667, 0.3473], ["H", 0.3333, 0.0, 0.3473], ["H", 0.1667, 0.1667, 0.3473], ["H", 0.3333, 0.5, 0.3473], ["H", 0.5, 0.8333, 0.3473], ["H", 0.5, 0.3333, 0.3473], ["H", 0.6667, 0.6667, 0.3473], ["H", 0.8333, 0.0, 0.3473], ["H", 0.6667, 0.1667, 0.3473], ["H", 0.8333, 0.5, 0.3473], ["H", 0.0, 0.8333, 0.3473], ["H", 0.0, 0.3333, 0.3473], ["Si", 0.9998, 0.5099, 0.0005], ["Si", 0.1789, 0.8393, 0.0008], ["Si", 0.0035, 0.9998, 0.9974], ["Si", 0.1649, 0.3332, 0.9988], ["Si", 0.3309, 0.6608, 0.0003], ["Si", 0.3381, 0.1723, 0.999], ["Si", 0.497, 0.4978, 0.0013], ["Si", 0.669, 0.84, 0.9978], ["Si", 0.5036, 0.0047, 0.9992], ["Si", 0.6702, 0.34, 0.9993], ["Si", 0.8348, 0.6674, 0.001], ["Si", 0.8367, 0.1734, 0.999], ["C", 0.1705, 0.6701, 0.0148], ["C", 0.3397, 0.0069, 0.0141], ["C", 0.167, 0.1672, 0.0124], ["C", 0.3311, 0.497, 0.0145], ["C", 0.5003, 0.8342, 0.0123], ["C", 0.5024, 0.3357, 0.0145], ["C", 0.6667, 0.6707, 0.0127], ["C", 0.8367, 0.0031, 0.0122], ["C", 0.669, 0.1703, 0.0132], ["C", 0.833, 0.503, 0.0151], ["C", 0.0053, 0.8353, 0.0128], ["C", 0.002, 0.3396, 0.0131], ["Si", 0.1673, 0.6671, 0.0563], ["Si", 0.3348, 0.0016, 0.0559], ["Si", 0.1664, 0.1666, 0.0552], ["Si", 0.3323, 0.4989, 0.0562], ["Si", 0.5003, 0.8337, 0.0553], ["Si", 0.5004, 0.3334, 0.056], ["Si", 0.6666, 0.6677, 0.0555], ["Si", 0.834, 0.0004, 0.0551], ["Si", 0.6669, 0.1673, 0.0554], ["Si", 0.833, 0.5001, 0.0564], ["Si", 0.0012, 0.8341, 0.0555], ["Si", 0.0004, 0.3344, 0.0554], ["C", 0.1667, 0.5, 0.0698], ["C", 0.3333, 0.8333, 0.0698], ["C", 0.1667, 1.0, 0.0698], ["C", 0.3333, 0.3333, 0.0698], ["C", 0.5, 0.6667, 0.0698], ["C", 0.5, 0.1667, 0.0698], ["C", 0.6667, 0.5, 0.0698], ["C", 0.8333, 0.8333, 0.0698], ["C", 0.6667, 1.0, 0.0698], ["C", 0.8333, 0.3333, 0.0698], ["C", 0.0, 0.6667, 0.0698], ["C", 0.0, 0.1667, 0.0698], ["Si", 0.1667, 0.5, 0.1119], ["Si", 0.3333, 0.8333, 0.1119], ["Si", 0.1667, 1.0, 0.1119], ["Si", 0.3333, 0.3333, 0.1119], ["Si", 0.5, 0.6667, 0.1119], ["Si", 0.5, 0.1667, 0.1119], ["Si", 0.6667, 0.5, 0.1119], ["Si", 0.8333, 0.8333, 0.1119], ["Si", 0.6667, 1.0, 0.1119], ["Si", 0.8333, 0.3333, 0.1119], ["Si", 0.0, 0.6667, 0.1119], ["Si", 0.0, 0.1667, 0.1119], ["C", 0.1667, 0.6667, 0.1259], ["C", 0.3333, 0.0, 0.1259], ["C", 0.1667, 0.1667, 0.1259], ["C", 0.3333, 0.5, 0.1259], ["C", 0.5, 0.8333, 0.1259], ["C", 0.5, 0.3333, 0.1259], ["C", 0.6667, 0.6667, 0.1259], ["C", 0.8333, 0.0, 0.1259], ["C", 0.6667, 0.1667, 0.1259], ["C", 0.8333, 0.5, 0.1259], ["C", 0.0, 0.8333, 0.1259], ["C", 0.0, 0.3333, 0.1259], ["Si", 0.1667, 0.6667, 0.1678], ["Si", 0.3333, 0.0, 0.1678], ["Si", 0.1667, 0.1667, 0.1678], ["Si", 0.3333, 0.5, 0.1678], ["Si", 0.5, 0.8333, 0.1678], ["Si", 0.5, 0.3333, 0.1678], ["Si", 0.6667, 0.6667, 0.1678], ["Si", 0.8333, 0.0, 0.1678], ["Si", 0.6667, 0.1667, 0.1678], ["Si", 0.8333, 0.5, 0.1678], ["Si", 0.0, 0.8333, 0.1678], ["Si", 0.0, 0.3333, 0.1678], ["C", 1.0, 0.5, 0.1817], ["C", 0.1667, 0.8333, 0.1817], ["C", 0.0, 0.0, 0.1817], ["C", 0.1667, 0.3333, 0.1817], ["C", 0.3333, 0.6667, 0.1817], ["C", 0.3333, 0.1667, 0.1817], ["C", 0.5, 0.5, 0.1817], ["C", 0.6667, 0.8333, 0.1817], ["C", 0.5, 1.0, 0.1817], ["C", 0.6667, 0.3333, 0.1817], ["C", 0.8333, 0.6667, 0.1817], ["C", 0.8333, 0.1667, 0.1817], ["Si", 1.0, 0.5, 0.2238], ["Si", 0.1667, 0.8333, 0.2238], ["Si", 0.0, 0.0, 0.2238], ["Si", 0.1667, 0.3333, 0.2238], ["Si", 0.3333, 0.6667, 0.2238], ["Si", 0.3333, 0.1667, 0.2238], ["Si", 0.5, 0.5, 0.2238], ["Si", 0.6667, 0.8333, 0.2238], ["Si", 0.5, 1.0, 0.2238], ["Si", 0.6667, 0.3333, 0.2238], ["Si", 0.8333, 0.6667, 0.2238], ["Si", 0.8333, 0.1667, 0.2238], ["C", 0.1667, 0.6667, 0.2378], ["C", 0.3333, 0.0, 0.2378], ["C", 0.1667, 0.1667, 0.2378], ["C", 0.3333, 0.5, 0.2378], ["C", 0.5, 0.8333, 0.2378], ["C", 0.5, 0.3333, 0.2378], ["C", 0.6667, 0.6667, 0.2378], ["C", 0.8333, 0.0, 0.2378], ["C", 0.6667, 0.1667, 0.2378], ["C", 0.8333, 0.5, 0.2378], ["C", 0.0, 0.8333, 0.2378], ["C", 0.0, 0.3333, 0.2378], ["H", 0.1667, 0.6667, 0.2615], ["H", 0.3333, 0.0, 0.2615], ["H", 0.1667, 0.1667, 0.2615], ["H", 0.3333, 0.5, 0.2615], ["H", 0.5, 0.8333, 0.2615], ["H", 0.5, 0.3333, 0.2615], ["H", 0.6667, 0.6667, 0.2615], ["H", 0.8333, 0.0, 0.2615], ["H", 0.6667, 0.1667, 0.2615], ["H", 0.8333, 0.5, 0.2615], ["H", 0.0, 0.8333, 0.2615], ["H", 0.0, 0.3333, 0.2615], ["O", 0.548, 0.513, 0.9016], ["Y", 0.8255, 0.355, 0.6755], ["O", 0.4236, 0.8426, 0.8864], ["O", 0.2694, 0.4975, 0.904], ["O", 0.1691, 0.3362, 0.6453], ["O", 0.4044, 0.1437, 0.7826], ["Y", 0.2293, 0.4164, 0.7492], ["Y", 0.6705, 0.9882, 0.6812], ["O", 0.5095, 0.9996, 0.6457], ["O", 0.1854, 0.3005, 0.8618], ["O", 0.6313, 0.6028, 0.6925], ["O", 0.1375, 0.5213, 0.8546], ["O", 0.1562, 0.8372, 0.644], ["O", 0.4072, 0.0065, 0.847], ["O", 0.4636, 0.909, 0.705], ["O", 0.0327, 0.3978, 0.7659], ["O", 0.2653, 0.3562, 0.7008], ["Y", 0.8685, 0.0457, 0.9322], ["O", 0.5996, 0.1221, 0.8943], ["Si", 0.3206, 0.7778, 0.7221], ["O", 0.486, 0.491, 0.9649], ["Si", 0.4331, 0.6301, 0.8142], ["O", 0.1393, 0.6791, 0.913], ["O", 0.9896, 0.996, 0.6452], ["O", 0.8545, 0.2942, 0.8244], ["O", 0.1879, 0.1935, 0.7608], ["O", 0.8442, 0.1815, 0.9628], ["Y", 0.8485, 0.2278, 0.7424], ["O", 0.8435, 0.7902, 0.9094], ["O", 0.8333, 0.6664, 0.9643], ["O", 0.8097, 0.671, 0.6446], ["Y", 0.509, 0.1073, 0.7401], ["Si", 0.2475, 0.4697, 0.8686], ["O", 0.3502, 0.1847, 0.9629], ["O", 0.8753, 0.9526, 0.7885], ["Y", 0.6198, 0.5661, 0.8565], ["O", 0.3304, 0.857, 0.753], ["Si", 0.6575, 0.6546, 0.6586], ["O", 0.8275, 0.1594, 0.6475], ["O", 0.8764, 0.7401, 0.752], ["O", 0.8619, 0.5435, 0.7008], ["Y", 0.6657, 0.2998, 0.8045], ["Y", 0.0237, 0.7766, 0.9363], ["O", 0.1932, 0.7557, 0.6987], ["Y", 0.4352, 0.345, 0.6784], ["Y", 0.7348, 0.5369, 0.7363], ["O", 0.0869, 0.972, 0.7004], ["Y", 0.9288, 0.2046, 0.861], ["O", 0.5163, 0.5207, 0.6418], ["O", 0.0005, 0.3384, 0.7012], ["O", 0.9972, 0.5365, 0.965], ["O", 0.1188, 0.7393, 0.8203], ["Y", 0.5305, 0.1887, 0.934], ["O", 0.3184, 0.6395, 0.964], ["O", 0.6734, 0.3501, 0.9634], ["Si", 0.2348, 0.1141, 0.7856], ["O", 0.6677, 0.0076, 0.8504], ["Y", 0.3375, 0.3493, 0.9303], ["O", 0.651, 0.0787, 0.7757], ["O", 0.0014, 0.9876, 0.9603], ["Y", 0.0517, 0.1565, 0.6809], ["Y", 0.3371, 0.188, 0.8578], ["O", 0.8485, 0.7586, 0.8507], ["O", 0.1383, 0.9397, 0.777], ["O", 0.1994, 0.119, 0.8197], ["O", 0.368, 0.1984, 0.9045], ["O", 0.8348, 0.531, 0.7998], ["O", 0.4258, 0.1761, 0.704], ["Y", 0.9277, 0.7715, 0.802], ["O", 0.6516, 0.3415, 0.6459], ["O", 0.5015, 0.004, 0.962], ["O", 0.3308, 0.1672, 0.6453], ["O", 0.4024, 0.5666, 0.8495], ["O", 0.6054, 0.6819, 0.8121], ["Y", 0.6575, 0.652, 0.9385], ["O", 0.6929, 0.1734, 0.7055], ["Y", 0.9991, 0.7585, 0.6812], ["Y", 0.682, 0.9339, 0.8053], ["O", 0.4279, 0.7797, 0.8115], ["O", 0.3139, 0.6238, 0.7228], ["O", 0.5443, 0.3551, 0.8386], ["O", 0.6621, 0.8054, 0.6468], ["O", 0.323, 0.5114, 0.7917], ["Y", 0.1989, 0.759, 0.8676], ["O", 0.3361, 0.6649, 0.6449], ["O", 0.2054, 0.8488, 0.9644], ["O", 0.0093, 0.5074, 0.646], ["O", 0.1621, 0.3324, 0.9618], ["Y", 0.0707, 0.4421, 0.9335], ["O", 0.9406, 0.2539, 0.9061], ["O", 0.6724, 0.8474, 0.96], ["O", 0.9288, 0.0153, 0.8789], ["Si", 0.5321, 0.9985, 0.8695], ["Y", 0.3184, 0.9026, 0.7994], ["Y", 0.1954, 0.5179, 0.6784], ["O", 0.0913, 0.8829, 0.8834], ["Y", 0.9834, 0.9687, 0.7443], ["O", 0.8588, 0.0406, 0.7141], ["Y", 0.025, 0.4977, 0.808], ["Y", 0.3349, 0.9897, 0.6741], ["O", 0.6887, 0.3291, 0.7542], ["Y", 0.3594, 0.8071, 0.9356], ["Si", 0.9318, 0.8665, 0.8785]]}, "structure_after_r2scan": {"lattice_angstrom": [[9.228, 5.328, 0.0], [-9.228, 5.328, 0.0], [0.0, 0.0, 45.011]], "sites_fractional": [["Si", 0.0017, 0.5, 0.6101], ["Si", 0.1625, 0.8296, 0.6081], ["Si", 0.9962, 0.997, 0.6096], ["Si", 0.1641, 0.3291, 0.6094], ["Si", 0.3321, 0.6649, 0.6098], ["Si", 0.3278, 0.1615, 0.6089], ["Si", 0.496, 0.4977, 0.6053], ["Si", 0.6642, 0.8284, 0.6079], ["Si", 0.5012, 0.9982, 0.6096], ["Si", 0.6611, 0.3315, 0.6104], ["Si", 0.8308, 0.6648, 0.6069], ["Si", 0.8303, 0.1628, 0.6105], ["C", 0.1657, 0.6648, 0.595], ["C", 0.3326, 0.9971, 0.5955], ["C", 0.1633, 0.163, 0.595], ["C", 0.3296, 0.4974, 0.5946], ["C", 0.4997, 0.8312, 0.5954], ["C", 0.4956, 0.3297, 0.5949], ["C", 0.6649, 0.6646, 0.5934], ["C", 0.8293, 0.9968, 0.5955], ["C", 0.6658, 0.1667, 0.5959], ["C", 0.8319, 0.4977, 0.596], ["C", 0.9966, 0.8311, 0.5946], ["C", 0.9972, 0.3305, 0.5961], ["Si", 0.1665, 0.666, 0.5531], ["Si", 0.3334, 0.9995, 0.5532], ["Si", 0.166, 0.166, 0.5531], ["Si", 0.3319, 0.4992, 0.5528], ["Si", 0.5, 0.8332, 0.5531], ["Si", 0.499, 0.3319, 0.5528], ["Si", 0.6667, 0.6669, 0.5519], ["Si", 0.8324, 0.9997, 0.5532], ["Si", 0.6668, 0.1669, 0.5536], ["Si", 0.8334, 0.4993, 0.5533], ["Si", 0.9995, 0.8331, 0.5528], ["Si", 0.9992, 0.3327, 0.5536], ["C", 0.1667, 0.5, 0.539], ["C", 0.3333, 0.8333, 0.539], ["C", 0.1667, 1.0, 0.539], ["C", 0.3333, 0.3333, 0.539], ["C", 0.5, 0.6667, 0.539], ["C", 0.5, 0.1667, 0.539], ["C", 0.6667, 0.5, 0.539], ["C", 0.8333, 0.8333, 0.539], ["C", 0.6667, 1.0, 0.539], ["C", 0.8333, 0.3333, 0.539], ["C", 0.0, 0.6667, 0.539], ["C", 0.0, 0.1667, 0.539], ["Si", 0.1667, 0.5, 0.497], ["Si", 0.3333, 0.8333, 0.497], ["Si", 0.1667, 1.0, 0.497], ["Si", 0.3333, 0.3333, 0.497], ["Si", 0.5, 0.6667, 0.497], ["Si", 0.5, 0.1667, 0.497], ["Si", 0.6667, 0.5, 0.497], ["Si", 0.8333, 0.8333, 0.497], ["Si", 0.6667, 1.0, 0.497], ["Si", 0.8333, 0.3333, 0.497], ["Si", 0.0, 0.6667, 0.497], ["Si", 0.0, 0.1667, 0.497], ["C", 0.1667, 0.6667, 0.4829], ["C", 0.3333, 0.0, 0.4829], ["C", 0.1667, 0.1667, 0.4829], ["C", 0.3333, 0.5, 0.4829], ["C", 0.5, 0.8333, 0.4829], ["C", 0.5, 0.3333, 0.4829], ["C", 0.6667, 0.6667, 0.4829], ["C", 0.8333, 0.0, 0.4829], ["C", 0.6667, 0.1667, 0.4829], ["C", 0.8333, 0.5, 0.4829], ["C", 0.0, 0.8333, 0.4829], ["C", 0.0, 0.3333, 0.4829], ["Si", 0.1667, 0.6667, 0.441], ["Si", 0.3333, 0.0, 0.441], ["Si", 0.1667, 0.1667, 0.441], ["Si", 0.3333, 0.5, 0.441], ["Si", 0.5, 0.8333, 0.441], ["Si", 0.5, 0.3333, 0.441], ["Si", 0.6667, 0.6667, 0.441], ["Si", 0.8333, 0.0, 0.441], ["Si", 0.6667, 0.1667, 0.441], ["Si", 0.8333, 0.5, 0.441], ["Si", 0.0, 0.8333, 0.441], ["Si", 0.0, 0.3333, 0.441], ["C", 1.0, 0.5, 0.4272], ["C", 0.1667, 0.8333, 0.4272], ["C", 0.0, 0.0, 0.4272], ["C", 0.1667, 0.3333, 0.4272], ["C", 0.3333, 0.6667, 0.4272], ["C", 0.3333, 0.1667, 0.4272], ["C", 0.5, 0.5, 0.4272], ["C", 0.6667, 0.8333, 0.4272], ["C", 0.5, 1.0, 0.4272], ["C", 0.6667, 0.3333, 0.4272], ["C", 0.8333, 0.6667, 0.4272], ["C", 0.8333, 0.1667, 0.4272], ["Si", 1.0, 0.5, 0.3851], ["Si", 0.1667, 0.8333, 0.3851], ["Si", 0.0, 0.0, 0.3851], ["Si", 0.1667, 0.3333, 0.3851], ["Si", 0.3333, 0.6667, 0.3851], ["Si", 0.3333, 0.1667, 0.3851], ["Si", 0.5, 0.5, 0.3851], ["Si", 0.6667, 0.8333, 0.3851], ["Si", 0.5, 1.0, 0.3851], ["Si", 0.6667, 0.3333, 0.3851], ["Si", 0.8333, 0.6667, 0.3851], ["Si", 0.8333, 0.1667, 0.3851], ["C", 0.1667, 0.6667, 0.3711], ["C", 0.3333, 0.0, 0.3711], ["C", 0.1667, 0.1667, 0.3711], ["C", 0.3333, 0.5, 0.3711], ["C", 0.5, 0.8333, 0.3711], ["C", 0.5, 0.3333, 0.3711], ["C", 0.6667, 0.6667, 0.3711], ["C", 0.8333, 0.0, 0.3711], ["C", 0.6667, 0.1667, 0.3711], ["C", 0.8333, 0.5, 0.3711], ["C", 0.0, 0.8333, 0.3711], ["C", 0.0, 0.3333, 0.3711], ["H", 0.1667, 0.6667, 0.3473], ["H", 0.3333, 0.0, 0.3473], ["H", 0.1667, 0.1667, 0.3473], ["H", 0.3333, 0.5, 0.3473], ["H", 0.5, 0.8333, 0.3473], ["H", 0.5, 0.3333, 0.3473], ["H", 0.6667, 0.6667, 0.3473], ["H", 0.8333, 0.0, 0.3473], ["H", 0.6667, 0.1667, 0.3473], ["H", 0.8333, 0.5, 0.3473], ["H", 0.0, 0.8333, 0.3473], ["H", 0.0, 0.3333, 0.3473], ["Si", 0.0001, 0.5076, 0.001], ["Si", 0.1789, 0.8393, 0.0005], ["Si", 0.0027, 0.9994, 0.998], ["Si", 0.1665, 0.3336, 0.9991], ["Si", 0.3336, 0.6631, 0.9999], ["Si", 0.3382, 0.1716, 0.9995], ["Si", 0.4985, 0.4985, 0.0012], ["Si", 0.6686, 0.8388, 0.9985], ["Si", 0.5026, 0.0024, 1.0], ["Si", 0.6696, 0.3375, 0.9995], ["Si", 0.8308, 0.6648, 0.0021], ["Si", 0.8377, 0.1739, 0.9995], ["C", 0.1709, 0.6696, 0.0144], ["C", 0.3387, 0.0059, 0.0143], ["C", 0.1675, 0.167, 0.0127], ["C", 0.3324, 0.4981, 0.0142], ["C", 0.5009, 0.8339, 0.013], ["C", 0.5029, 0.3357, 0.0145], ["C", 0.6655, 0.6704, 0.0137], ["C", 0.8363, 0.0031, 0.0126], ["C", 0.669, 0.1689, 0.0134], ["C", 0.833, 0.5011, 0.0153], ["C", 0.0042, 0.8337, 0.0128], ["C", 0.0031, 0.3393, 0.0135], ["Si", 0.1675, 0.6671, 0.056], ["Si", 0.3344, 0.0013, 0.056], ["Si", 0.1666, 0.1666, 0.0552], ["Si", 0.3326, 0.4992, 0.0559], ["Si", 0.5003, 0.8333, 0.0555], ["Si", 0.5005, 0.3335, 0.056], ["Si", 0.666, 0.6675, 0.0559], ["Si", 0.8337, 0.0003, 0.0551], ["Si", 0.6669, 0.167, 0.0555], ["Si", 0.8329, 0.4995, 0.0564], ["Si", 0.0013, 0.8337, 0.0555], ["Si", 0.0007, 0.3344, 0.0556], ["C", 0.1667, 0.5, 0.0698], ["C", 0.3333, 0.8333, 0.0698], ["C", 0.1667, 1.0, 0.0698], ["C", 0.3333, 0.3333, 0.0698], ["C", 0.5, 0.6667, 0.0698], ["C", 0.5, 0.1667, 0.0698], ["C", 0.6667, 0.5, 0.0698], ["C", 0.8333, 0.8333, 0.0698], ["C", 0.6667, 1.0, 0.0698], ["C", 0.8333, 0.3333, 0.0698], ["C", 0.0, 0.6667, 0.0698], ["C", 0.0, 0.1667, 0.0698], ["Si", 0.1667, 0.5, 0.1119], ["Si", 0.3333, 0.8333, 0.1119], ["Si", 0.1667, 1.0, 0.1119], ["Si", 0.3333, 0.3333, 0.1119], ["Si", 0.5, 0.6667, 0.1119], ["Si", 0.5, 0.1667, 0.1119], ["Si", 0.6667, 0.5, 0.1119], ["Si", 0.8333, 0.8333, 0.1119], ["Si", 0.6667, 1.0, 0.1119], ["Si", 0.8333, 0.3333, 0.1119], ["Si", 0.0, 0.6667, 0.1119], ["Si", 0.0, 0.1667, 0.1119], ["C", 0.1667, 0.6667, 0.1259], ["C", 0.3333, 0.0, 0.1259], ["C", 0.1667, 0.1667, 0.1259], ["C", 0.3333, 0.5, 0.1259], ["C", 0.5, 0.8333, 0.1259], ["C", 0.5, 0.3333, 0.1259], ["C", 0.6667, 0.6667, 0.1259], ["C", 0.8333, 0.0, 0.1259], ["C", 0.6667, 0.1667, 0.1259], ["C", 0.8333, 0.5, 0.1259], ["C", 0.0, 0.8333, 0.1259], ["C", 0.0, 0.3333, 0.1259], ["Si", 0.1667, 0.6667, 0.1678], ["Si", 0.3333, 0.0, 0.1678], ["Si", 0.1667, 0.1667, 0.1678], ["Si", 0.3333, 0.5, 0.1678], ["Si", 0.5, 0.8333, 0.1678], ["Si", 0.5, 0.3333, 0.1678], ["Si", 0.6667, 0.6667, 0.1678], ["Si", 0.8333, 0.0, 0.1678], ["Si", 0.6667, 0.1667, 0.1678], ["Si", 0.8333, 0.5, 0.1678], ["Si", 0.0, 0.8333, 0.1678], ["Si", 0.0, 0.3333, 0.1678], ["C", 1.0, 0.5, 0.1817], ["C", 0.1667, 0.8333, 0.1817], ["C", 0.0, 0.0, 0.1817], ["C", 0.1667, 0.3333, 0.1817], ["C", 0.3333, 0.6667, 0.1817], ["C", 0.3333, 0.1667, 0.1817], ["C", 0.5, 0.5, 0.1817], ["C", 0.6667, 0.8333, 0.1817], ["C", 0.5, 1.0, 0.1817], ["C", 0.6667, 0.3333, 0.1817], ["C", 0.8333, 0.6667, 0.1817], ["C", 0.8333, 0.1667, 0.1817], ["Si", 1.0, 0.5, 0.2238], ["Si", 0.1667, 0.8333, 0.2238], ["Si", 0.0, 0.0, 0.2238], ["Si", 0.1667, 0.3333, 0.2238], ["Si", 0.3333, 0.6667, 0.2238], ["Si", 0.3333, 0.1667, 0.2238], ["Si", 0.5, 0.5, 0.2238], ["Si", 0.6667, 0.8333, 0.2238], ["Si", 0.5, 1.0, 0.2238], ["Si", 0.6667, 0.3333, 0.2238], ["Si", 0.8333, 0.6667, 0.2238], ["Si", 0.8333, 0.1667, 0.2238], ["C", 0.1667, 0.6667, 0.2378], ["C", 0.3333, 0.0, 0.2378], ["C", 0.1667, 0.1667, 0.2378], ["C", 0.3333, 0.5, 0.2378], ["C", 0.5, 0.8333, 0.2378], ["C", 0.5, 0.3333, 0.2378], ["C", 0.6667, 0.6667, 0.2378], ["C", 0.8333, 0.0, 0.2378], ["C", 0.6667, 0.1667, 0.2378], ["C", 0.8333, 0.5, 0.2378], ["C", 0.0, 0.8333, 0.2378], ["C", 0.0, 0.3333, 0.2378], ["H", 0.1667, 0.6667, 0.2615], ["H", 0.3333, 0.0, 0.2615], ["H", 0.1667, 0.1667, 0.2615], ["H", 0.3333, 0.5, 0.2615], ["H", 0.5, 0.8333, 0.2615], ["H", 0.5, 0.3333, 0.2615], ["H", 0.6667, 0.6667, 0.2615], ["H", 0.8333, 0.0, 0.2615], ["H", 0.6667, 0.1667, 0.2615], ["H", 0.8333, 0.5, 0.2615], ["H", 0.0, 0.8333, 0.2615], ["H", 0.0, 0.3333, 0.2615], ["O", 0.5426, 0.5103, 0.9012], ["Y", 0.8257, 0.3409, 0.6755], ["O", 0.3978, 0.7782, 0.8827], ["O", 0.2458, 0.456, 0.9016], ["O", 0.1666, 0.3274, 0.6456], ["O", 0.3892, 0.1128, 0.7818], ["Y", 0.2184, 0.3914, 0.7475], ["Y", 0.6689, 0.9789, 0.6805], ["O", 0.5079, 0.9947, 0.6461], ["O", 0.1561, 0.2578, 0.8604], ["O", 0.6359, 0.6005, 0.6926], ["O", 0.1178, 0.4858, 0.8528], ["O", 0.1522, 0.8292, 0.6441], ["O", 0.3872, 0.9631, 0.8479], ["O", 0.4621, 0.8941, 0.7049], ["O", 0.0256, 0.3756, 0.7678], ["O", 0.2695, 0.34, 0.7005], ["Y", 0.8609, 0.0377, 0.9342], ["O", 0.54, 0.032, 0.9013], ["Si", 0.3193, 0.7599, 0.7214], ["O", 0.4918, 0.4943, 0.9646], ["Si", 0.4274, 0.5969, 0.812], ["O", 0.1287, 0.6541, 0.9121], ["O", 0.9869, 0.9932, 0.6451], ["O", 0.8287, 0.2553, 0.8251], ["O", 0.1689, 0.1633, 0.76], ["O", 0.8518, 0.1881, 0.9633], ["Y", 0.8432, 0.2075, 0.743], ["O", 0.8586, 0.7444, 0.909], ["O", 0.818, 0.655, 0.966], ["O", 0.8084, 0.665, 0.6448], ["Y", 0.5038, 0.0877, 0.7403], ["Si", 0.2257, 0.4297, 0.866], ["O", 0.3522, 0.1832, 0.9634], ["O", 0.8604, 0.9273, 0.7892], ["Y", 0.6069, 0.5301, 0.8557], ["O", 0.3256, 0.8366, 0.7524], ["Si", 0.657, 0.6499, 0.6586], ["O", 0.8237, 0.1533, 0.6474], ["O", 0.8526, 0.7077, 0.7542], ["O", 0.8544, 0.5227, 0.7022], ["Y", 0.6409, 0.2684, 0.8063], ["Y", 0.0097, 0.7258, 0.9401], ["O", 0.191, 0.737, 0.6983], ["Y", 0.4408, 0.3324, 0.6773], ["Y", 0.7167, 0.5118, 0.7358], ["O", 0.0739, 0.9436, 0.7008], ["Y", 0.9089, 0.166, 0.8611], ["O", 0.5149, 0.5157, 0.6424], ["O", 0.004, 0.3262, 0.7025], ["O", 0.9973, 0.5294, 0.9649], ["O", 0.1004, 0.7063, 0.819], ["Y", 0.5249, 0.1787, 0.9348], ["O", 0.3298, 0.651, 0.9635], ["O", 0.6719, 0.3416, 0.9635], ["Si", 0.2194, 0.0845, 0.7845], ["O", 0.6499, 0.9768, 0.852], ["Y", 0.34, 0.3463, 0.9307], ["O", 0.643, 0.0523, 0.7745], ["O", 0.9963, 0.9884, 0.9614], ["Y", 0.0547, 0.1417, 0.6816], ["Y", 0.3028, 0.1358, 0.8598], ["O", 0.8381, 0.7362, 0.8514], ["O", 0.1214, 0.9092, 0.7762], ["O", 0.1862, 0.0881, 0.8186], ["O", 0.3732, 0.1975, 0.9043], ["O", 0.8055, 0.5004, 0.8063], ["O", 0.4246, 0.1623, 0.7039], ["Y", 0.9087, 0.7452, 0.8033], ["O", 0.652, 0.336, 0.6466], ["O", 0.4986, 0.9982, 0.9632], ["O", 0.326, 0.1565, 0.6457], ["O", 0.3785, 0.5177, 0.8459], ["O", 0.6023, 0.6619, 0.8142], ["Y", 0.6576, 0.6531, 0.937], ["O", 0.6924, 0.1618, 0.706], ["Y", 0.9942, 0.7325, 0.6808], ["Y", 0.667, 0.9082, 0.8053], ["O", 0.4102, 0.7408, 0.8094], ["O", 0.313, 0.6061, 0.7223], ["O", 0.5206, 0.3094, 0.8415], ["O", 0.6612, 0.8002, 0.6468], ["O", 0.3502, 0.4835, 0.7859], ["Y", 0.18, 0.7239, 0.8662], ["O", 0.335, 0.6616, 0.6454], ["O", 0.204, 0.8462, 0.9639], ["O", 0.007, 0.5038, 0.6469], ["O", 0.1648, 0.3338, 0.9621], ["Y", 0.0579, 0.4195, 0.9326], ["O", 0.9167, 0.2342, 0.9047], ["O", 0.6732, 0.8455, 0.9605], ["O", 0.9044, 0.9787, 0.8842], ["Si", 0.5042, 0.9435, 0.8701], ["Y", 0.2995, 0.8686, 0.7986], ["Y", 0.197, 0.505, 0.6776], ["O", 0.1007, 0.8857, 0.8768], ["Y", 0.966, 0.9371, 0.7443], ["O", 0.8562, 0.0269, 0.7143], ["Y", 0.9942, 0.4635, 0.8091], ["Y", 0.33, 0.9745, 0.674], ["O", 0.6789, 0.3103, 0.7559], ["Y", 0.363, 0.8107, 0.9335], ["Si", 0.9295, 0.8417, 0.8791]]}, "definitions": "The barrier for holes is the channel's valence edge less the insulator's, and that for electrons is the insulator's conduction edge less the channel's. By our own rule, the glass's valence edge passes over one filled level for every 20 anions, which in oxides usually puts it 0.2 to 0.7 eV under the highest, and with nitrogen can put it further. Its conduction edge passes over up to as many empty levels that are spread over fewer than ten atoms.", "run_times": ["r²SCAN and HSE06 on the channel's crystal (8 atoms): 8 s on 16 vCPUs (Intel Xeon).", "melt, quench and vibrations of the glass with PET-MAD, 6 runs (104 atoms): 2,905 to 3,006 s each on 4 vCPUs (AMD EPYC).", "r²SCAN relaxation of the glass in the DFT code, 6 runs (104 atoms): 149 to 583 s each on 16 vCPUs (AMD EPYC, Intel Xeon).", "levels of the glass in the DFT code, once with HSE06 and twice with dielectric-dependent PBE0, 6 runs (104 atoms): 224 to 432 s each on 16 vCPUs (AMD EPYC, Intel Xeon).", "melt and quench of the insulator on the channel with PET-MAD, 10 runs (271 atoms): 618 to 1,566 s each on 16 vCPUs (AMD EPYC, Intel Xeon).", "r²SCAN relaxation of the stack in the DFT code, 10 runs (367 atoms): 210 to 615 s each on 16 vCPUs (AMD EPYC, Intel Xeon)."]}